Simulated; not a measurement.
{"formula": "ScPtSi2", "space_group": "Cmcm", "property": "plasma frequency and Fermi velocity", "method": {"name": "r²SCAN", "program": "The DFT code and BoltzTraP2 26.3.1", "known_error": "In our tests on 28 metals, its plasma frequencies missed the measured ones by 13% in the median and were mostly too high, most of all in the magnets Fe and FeSn, at 1.7 and 2.6 times the measured."}, "notes": ["BoltzTraP2 interpolated the bands from 709 irreducible k-points. The sums over the Fermi surface are at 300 K, without spin–orbit coupling. The plasma frequency is Drude's, unscreened. All electrons are taken to have one mean free path λ, which isn't calculated. Correlations that make electrons heavier are left out."], "values": {"plasma_frequency_eV": 4.26, "rms_fermi_velocity_1e5_m_per_s": 5.67, "resistivity_times_mean_free_path_1e-16_ohm_m2": 16.6, "lowest_plasma_frequency_eV": 2.8, "highest_plasma_frequency_eV": 5.1, "resistivity_times_mean_free_path_along_best_axis_1e-16_ohm_m2": 11.5, "resistivity_times_mean_free_path_along_worst_axis_1e-16_ohm_m2": 33.8}, "structure": {"cell": {"a": 3.827, "b": 17.853, "c": 3.883}, "sites": [["Sc", "4c", 0, 0.0887, 0.25], ["Pt", "4c", 0, 0.3324, 0.25], ["Si", "4c", 0, 0.4635, 0.25], ["Si", "4c", 0, 0.7494, 0.25]], "relaxed_in": "r²SCAN", "starting_structure": "a calculated one from the Alexandria database"}, "ground_state": {"method": "r²SCAN", "program": "dft", "energy_above_hull_meV_per_atom": 50, "magnetic_order": "none"}, "notes_on_the_results": {"notes": ["The plasma frequency is 5.10 eV along a, 4.55 along c and 2.80 along b, with a root mean square of 4.26. On their own k-mesh, these sums have 0.36 states per eV and atom at the Fermi level.", "The resistivity times λ is 11.5 × 10⁻¹⁶ Ω m² along a, 15.5 along c and 33.8 along b, with a harmonic mean of 16.6."]}, "run_times": {"this_property": ["r²SCAN single point with band energies (8 atoms, 360 k-points, bands at 112 k-points): 18 s on 4 vCPUs (AMD EPYC).", "r²SCAN single point with band energies, 4 runs (8 atoms, 360 k-points): from 8 s (bands at 292 k-points) to 12 s (bands at 709 k-points) on 16 vCPUs (AMD EPYC), summing to 39 s.", "BoltzTraP2, band interpolation and Boltzmann transport, 3 runs (8 atoms, 4 bands): from 4 s (112 irreducible k-points) to 5 s (709 irreducible k-points) on 4 vCPUs (AMD EPYC), summing to 13 s.", "Together these used 12 vCPU-minutes."]}}